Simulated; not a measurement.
{"formula": "CaGa2As2O7", "space_group": "R32", "property": "surface energy and band edges", "of": {"face": "(0 0 0 1)", "termination": "half a plane of Ca, with 3 O at 1.48 Å beneath it as cut"}, "method": {"name": "r²SCAN on a slab, with HSE06 for the band edges that are marked so", "program": "dft", "known_error": "In our tests on ten faces, ionisation energies were on average 0.4 eV off in HSE06 and 0.8 in r²SCAN, and up to 1.1 and 1.7 too low (MgO), and seven faces' affinities 0.3 and 0.4 eV off on average, and up to 0.9 and 1.2; the surface energy is untested."}, "notes": ["The band edges are the crystal's own, and leave out the face's states in the gap.", "The cut leaves half of one plane on each side, and a face that ends in a whole plane can have very different values.", "The cut breaks 12.9 Ca–O (2.43 Å) bonds per nm², for the two new faces together.", "The slab is bare and stoichiometric. A learned potential (PET-OMat) chose its cut and starting positions, from which r²SCAN relaxed it, with its middle held. A reconstruction may have been missed.", "The remaining notes are on the crystal's structure and ground state.", "The gap in r²SCAN is typically 20 to 30% too narrow, by our tests."], "caution": "Some of these results are doubtful; see the notes after them.", "structure": {"cell": {"a": 5.174, "c": 23.58}, "sites": [["Ca", "3a", 0, 0, 0], ["Ga", "6c", 0, 0, 0.425], ["As", "6c", 0, 0, 0.2317], ["O", "3b", 0, 0, 0.5], ["O", "18f", 0.0264, 0.3103, 0.2704]], "relaxed_in": "r²SCAN", "starting_structure": "a calculated one from the Open Quantum Materials Database", "slab": {"atoms": 72, "thickness_A": 23.6, "surface_cell": {"a": 5.17, "b": 8.96, "gamma": 90.0}}}, "values": {"surface_energy_J_per_m2": 0.78, "ionisation_energy_eV": 4.94, "electron_affinity_eV": 0.54, "ionisation_energy_hse06_eV": 5.54, "electron_affinity_hse06_eV": 0.24, "gap_at_face_eV": 3.94, "filled_surface_states_above_valence_top_eV": 0.12, "empty_surface_states_below_conduction_bottom_eV": 0.32, "tensile_surface_stress_averaged_over_directions_N_per_m": -2.4, "outer_atoms_move_out_from_slab_middle_A": {"Ca": -0.67}}, "ground_state": {"method": "r²SCAN", "program": "dft", "energy_above_hull_meV_per_atom": 21, "magnetic_order": "none"}, "notes_on_the_results": {"notes": ["The lowest of the face's empty states lies only 0.87 eV under the vacuum level, and so may reach well outside the face."]}, "run_times": {"this_property": ["The learned potential PET-OMat, first guess at the structure, which DFT may not use (12 atoms): 9 s on 4 vCPUs (AMD EPYC).", "The learned potential PET-OMat, screening and relaxations of candidate slabs, 3 runs (at most 128 atoms): from 86 s (1 face) to 15 min (13 faces) on 16 vCPUs (AMD EPYC), summing to 18 min.", "r²SCAN relaxation in a fixed cell, 6 runs (cell with vacuum): from 18 s (36 atoms, 8 k-points, 5 steps) to 2.1 min (120 atoms, 4 k-points, 15 steps) on 16 vCPUs (AMD EPYC), summing to 4.8 min.", "r²SCAN single point, 9 runs: from 15 s (36 atoms, 12 k-points, cell with vacuum) to 10 min (120 atoms, 42 k-points, cell with vacuum) on 16 vCPUs (AMD EPYC), summing to 17 min.", "r²SCAN single point, 6 runs: from 16 s (12 atoms, 84 k-points) to 38 s (24 atoms, 48 k-points) on 4 vCPUs (AMD EPYC), summing to 2.7 min.", "r²SCAN single point with band energies, 3 runs (cell with vacuum): from 70 s (60 atoms, 12 k-points, bands at 18 k-points) to 3.9 min (120 atoms, 8 k-points, bands at 18 k-points) on 16 vCPUs (AMD EPYC), summing to 7.0 min.", "r²SCAN single point with band energies, 2 runs (12 atoms, bands at 1 k-point): 6 s (32 k-points) and 7 s (49 k-points) on 4 vCPUs (AMD EPYC).", "HSE06 single point with band energies (12 atoms, 32 k-points, bands at 2 k-points): 23 s on 16 vCPUs (AMD EPYC).", "HSE06 single point, 2 runs (6 k-points, cell with vacuum): 55 s (36 atoms) and 94 s (48 atoms) on 16 vCPUs (AMD EPYC).", "Together these used 13 vCPU-hours.", "These runs were for 4 cuts of its faces together."]}}